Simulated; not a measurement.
{"formula": "SrCoPH", "space_group": "P4/nmm", "property": "Bader charges", "method": {"name": "r²SCAN, with Bader's analysis of the density", "program": "our DFT code", "known_error": "In our tests on over 100 crystals, our DFT code's and VASP's mean charges of an element differed by 0.01 e in the median, and by about 0.3 e at most, in perchlorates, where our DFT code's match a calculation with all the electrons."}, "notes": ["A Bader charge is not an oxidation state: in a salt it's usually smaller, and in an alloy it also counts how the atoms share the space.", "Our own script averages the atoms' charges, and gives any maximum of the density on a bond between two like atoms of a non-metal or metalloid to those atoms.", "Electrons between the atoms, as in an electride, count as an atom's unless the density has a maximum there.", "The remaining notes are on the crystal's structure and ground state.", "r²SCAN can give a metal moments that are too large, or that the real one lacks, and can choose the wrong order."], "caution": "The crystal's structure or ground state is in some doubt; see the notes after the results.", "values": {"mean_charges_e": {"Sr": 1.45, "Co": 0.13, "P": -0.84, "H": -0.74}, "mean_basin_volumes_Å3": {"Sr": 18.0, "Co": 12.2, "P": 21.9, "H": 11.4}}, "structure": {"origin_choice": 2, "cell": {"a": 3.861, "c": 8.519}, "sites": [["Sr", "2c", 0.25, 0.25, 0.3296], ["Co", "2a", 0.75, 0.25, 0], ["P", "2c", 0.25, 0.25, 0.8733], ["H", "2b", 0.75, 0.25, 0.5]], "relaxed_in": "r²SCAN", "starting_structure": "a calculated one, made by putting other elements into a structure from the Materials Project or the Crystallography Open Database and relaxing it with the learned potential PET-OMat"}, "ground_state": {"method": "r²SCAN", "program": "our DFT code", "energy_above_hull_meV_per_atom": 0, "magnetic_order": "ferromagnetic", "kind_of_order_is_decided_in_this_method": false}, "notes_on_the_results": {"notes": ["The remaining notes are on the crystal's structure and ground state.", "The magnetic order is undecided, since the lowest states are too close to rank with confidence."]}, "run_times": {"this_property": ["Our DFT code, r²SCAN single point with Bader charges (8 atoms, 648 k-points, spin-polarised): 86 s on 4 vCPUs (Intel Xeon)."]}}